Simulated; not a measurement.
{"formula": "Co3Al2Si3O12", "space_group": "Ia-3d", "property": "formation and cohesive energy", "units": {"formation energy": "eV per atom", "cohesive energy": "eV per atom"}, "notes": ["The measured volume is a single paper's, mostly at room temperature, and other papers' can differ from it by 1 or 2%.", "These energies are for 0 K, without zero-point motion, and without spin–orbit coupling unless their method names it.", "The starting structure is a measured one from the Crystallography Open Database, with 80 atoms in the primitive cell.", "The ground states with a U are in r²SCAN+U (U = 2.3 eV on Co) and PBE+U (U = 3.32 eV on Co).", "Each ground state has the lowest of a few collinear magnetic orders, which needn't be the real crystal's.", "A method without structure_from relaxed the crystal itself. Its time sums all of its runs on this crystal, with any search of magnetic orders. A method with structure_from starts from that ground state, whose runs its time leaves out, and so does one with relaxed_again_from, which then relaxes the crystal by its own method. Runs on elements and free atoms, which many crystals share, are mostly left out too. Machines differ, so like runs' times can differ severalfold. K-points are counted before symmetry."], "caution": "Some of these results are doubtful; see the notes after them.", "calculated": {"the local density approximation": [{"method": "LDA", "program": "our DFT code", "notes": ["Its PAW files were made for PBE, and in tests two programs' LDA formation energies typically differed by 0.01 eV per atom, and by 0.02 in oxides."], "values": {"formation energy": -2.413}, "volume_above_measured_percent": -4.5, "magnetic_order": "antiferromagnetic", "vCPU_hours": 5.4, "longest_run": "Our DFT code, LDA single point (80 atoms, 3×3×3 k-mesh, spin-polarised, light settings): 2.0 min on 16 vCPUs (Intel Xeon)"}], "GGAs": [{"method": "BLYP", "program": "our DFT code", "values": {"formation energy": -2.245}, "volume_above_measured_percent": 5.5, "magnetic_order": "antiferromagnetic", "vCPU_hours": 2.2, "longest_run": "Our DFT code, BLYP single point (80 atoms, 2×2×2 k-mesh, spin-polarised, light settings): 50 s on 4 vCPUs (Intel Xeon)"}, {"method": "PBE", "program": "our DFT code", "values": {"formation energy": -2.125}, "volume_above_measured_percent": 2.5, "magnetic_order": "antiferromagnetic", "vCPU_hours": 2.3, "longest_run": "Our DFT code, PBE single point with band energies (80 atoms, 4×4×4 k-mesh, bands at 8 k-points, spin-polarised): 58 s on 16 vCPUs (AMD EPYC)"}, {"method": "PBEsol", "program": "our DFT code", "values": {"formation energy": -2.185}, "volume_above_measured_percent": -1.2, "magnetic_order": "antiferromagnetic", "vCPU_hours": 4.8, "longest_run": "Our DFT code, PBEsol single point (160 atoms, 16 k-points, spin-polarised, light settings): 1.9 min on 16 vCPUs (Intel Xeon)"}, {"method": "revPBE", "program": "our DFT code", "values": {"formation energy": -1.983}, "volume_above_measured_percent": 4.8, "magnetic_order": "antiferromagnetic", "vCPU_hours": 2.9, "longest_run": "Our DFT code, revPBE single point with band energies (80 atoms, 4×4×4 k-mesh, bands at 8 k-points, spin-polarised): 98 s on 16 vCPUs (Intel Xeon)"}, {"method": "RPBE", "program": "our DFT code", "values": {"formation energy": -1.973}, "volume_above_measured_percent": 5.7, "magnetic_order": "antiferromagnetic", "vCPU_hours": 2.8, "longest_run": "Our DFT code, RPBE single point with band energies (80 atoms, 4×4×4 k-mesh, bands at 8 k-points, spin-polarised): 2.3 min on 16 vCPUs (AMD EPYC)"}], "GGAs with dispersion forces": [{"method": "BEEF-vdW", "program": "VASP 6.6.1", "values": {"formation energy": -2.19}, "volume_above_measured_percent": 3.6, "magnetic_order": "antiferromagnetic"}, {"method": "optB86b-vdW", "program": "VASP 6.6.1", "values": {"formation energy": -2.299}, "volume_above_measured_percent": 0.5, "magnetic_order": "antiferromagnetic"}, {"method": "optB88-vdW", "program": "VASP 6.6.1", "values": {"formation energy": -2.388}, "volume_above_measured_percent": 1.3, "magnetic_order": "antiferromagnetic"}, {"method": "PBE+D3", "program": "our DFT code", "caution": "Some of these results are doubtful; see the notes after them.", "values": {"formation energy": -2.197}, "volume_above_measured_percent": 0.3, "magnetic_order": "antiferromagnetic", "vCPU_hours": 2.9, "longest_run": "Our DFT code, PBE+D3 single point with band energies (80 atoms, 4×4×4 k-mesh, bands at 22 k-points, spin-polarised): 3.0 min on 16 vCPUs (Intel Xeon)"}, {"method": "rev-vdW-DF2", "program": "VASP 6.6.1", "values": {"formation energy": -2.288}, "volume_above_measured_percent": 0.7, "magnetic_order": "antiferromagnetic"}, {"method": "revPBE+D3", "program": "our DFT code", "caution": "Some of these results are doubtful; see the notes after them.", "values": {"formation energy": -2.127}, "volume_above_measured_percent": 0.3, "magnetic_order": "antiferromagnetic", "vCPU_hours": 2.9, "longest_run": "Our DFT code, revPBE+D3 single point with band energies (80 atoms, 4×4×4 k-mesh, bands at 23 k-points, spin-polarised): 1.7 min on 16 vCPUs (Intel Xeon)"}, {"method": "rVV10", "program": "VASP 6.6.1", "values": {"formation energy": -2.321}, "volume_above_measured_percent": 3.2, "magnetic_order": "antiferromagnetic"}, {"method": "vdW-DF-cx", "program": "VASP 6.6.1", "values": {"formation energy": -2.242}, "volume_above_measured_percent": -0.3, "magnetic_order": "antiferromagnetic"}, {"method": "vdW-DF2", "program": "VASP 6.6.1", "values": {"formation energy": -2.429}, "volume_above_measured_percent": 6.9, "magnetic_order": "antiferromagnetic"}, {"method": "vdW-DF3-opt2", "program": "VASP 6.6.1", "values": {"formation energy": -2.32}, "volume_above_measured_percent": 0.2, "magnetic_order": "antiferromagnetic"}], "meta-GGAs": [{"method": "LAK", "program": "VASP 6.6.1", "values": {"formation energy": -2.565}, "volume_above_measured_percent": 1.2, "magnetic_order": "antiferromagnetic"}, {"method": "MS2", "program": "VASP 6.6.1", "values": {"formation energy": -2.365}, "volume_above_measured_percent": -0.8, "magnetic_order": "antiferromagnetic", "notes_on_the_results": {"notes": ["Its formation energy is from ferromagnetic fcc Co (space group Fm-3m, not its usual form), fcc Al (space group Fm-3m), Si (space group Fd-3m) and O₂ molecules."]}}, {"method": "revTPSS", "program": "VASP 6.6.1", "notes": ["In our tests this functional took one or more elements, which it isn't run on, to energies that seem too low by over 0.1 eV per atom. A compound could do the same."], "values": {"formation energy": -2.255}, "volume_above_measured_percent": 0.0, "magnetic_order": "antiferromagnetic"}, {"method": "r²SCAN", "program": "our DFT code", "values": {"formation energy": -2.512, "cohesive energy": 5.98}, "volume_above_measured_percent": -0.6, "magnetic_order": "antiferromagnetic", "vCPU_hours": 3.5, "longest_run": "Our DFT code, r²SCAN single point with band energies (80 atoms, 4×4×4 k-mesh, bands at 23 k-points, spin-polarised): 1.8 min on 16 vCPUs (Intel Xeon)", "notes_on_the_results": {"notes": ["Its formation energy is from ferromagnetic fcc Co (space group Fm-3m, lower in r²SCAN than its usual form), fcc Al (space group Fm-3m), Si (space group Fd-3m) and O₂ molecules."]}}, {"method": "r²SCAN", "program": "VASP 6.6.1", "values": {"formation energy": -2.519, "cohesive energy": 5.97}, "volume_above_measured_percent": -0.5, "magnetic_order": "antiferromagnetic", "notes_on_the_results": {"notes": ["Its formation energy is from ferromagnetic fcc Co (space group Fm-3m, lower in r²SCAN than its usual form), fcc Al (space group Fm-3m), Si (space group Fd-3m) and O₂ molecules."]}}, {"method": "r²SCAN+D3", "program": "our DFT code", "caution": "Some of these results are doubtful; see the notes after them.", "values": {"formation energy": -2.549}, "volume_above_measured_percent": -1.6, "magnetic_order": "antiferromagnetic", "vCPU_hours": 4.6, "longest_run": "Our DFT code, r²SCAN+D3 single point (80 atoms, 4×4×4 k-mesh, spin-polarised): 3.3 min on 16 vCPUs (Intel Xeon)"}, {"method": "r²SCAN+D4", "program": "our DFT code", "values": {"formation energy": -2.558}, "volume_above_measured_percent": -1.3, "magnetic_order": "antiferromagnetic", "vCPU_hours": 4.2, "longest_run": "Our DFT code, r²SCAN+D4 single point with band energies (80 atoms, 4×4×4 k-mesh, bands at 23 k-points, spin-polarised): 2.9 min on 16 vCPUs (Intel Xeon)"}, {"method": "r²SCAN+rVV10", "program": "our DFT code", "values": {"formation energy": -2.566, "cohesive energy": 6.12}, "volume_above_measured_percent": -1.4, "magnetic_order": "antiferromagnetic", "vCPU_hours": 4.5, "longest_run": "Our DFT code, r²SCAN+rVV10 single point with band energies (80 atoms, 4×4×4 k-mesh, bands at 11 k-points, spin-polarised): 3.0 min on 16 vCPUs (Intel Xeon)", "notes_on_the_results": {"notes": ["Its formation energy is from ferromagnetic fcc Co (space group Fm-3m, lower in r²SCAN+rVV10 than its usual form), fcc Al (space group Fm-3m), Si (space group Fd-3m) and O₂ molecules."]}}], "functionals with a Hubbard U": [{"method": "PBE+U", "program": "our DFT code", "is_fitted_to_such_measurements": true, "notes": ["The reference energies of O₂, F₂, Cl₂ and each metal with a U, and most values of U, were fitted to measured formation enthalpies, which may have included this crystal's."], "values": {"formation energy": -2.576}, "volume_above_measured_percent": 3.3, "magnetic_order": "antiferromagnetic", "vCPU_hours": 3.9, "longest_run": "Our DFT code, PBE+U single point (80 atoms, 4×4×4 k-mesh, spin-polarised): 2.3 min on 16 vCPUs (AMD EPYC)"}, {"method": "r²SCAN+U", "program": "our DFT code", "is_fitted_to_such_measurements": true, "notes": ["The reference energies of O₂, F₂, Cl₂ and each metal with a U, and most values of U, were fitted to measured formation enthalpies, which may have included this crystal's."], "values": {"formation energy": -2.641}, "volume_above_measured_percent": -0.1, "magnetic_order": "antiferromagnetic", "vCPU_hours": 4.2, "longest_run": "Our DFT code, r²SCAN+U single point with band energies (80 atoms, 4×4×4 k-mesh, bands at 23 k-points, spin-polarised): 97 s on 16 vCPUs (AMD EPYC)"}], "hybrid functionals": [{"method": "B3LYP", "program": "our DFT code", "values": {"formation energy": -2.62}, "volume_above_measured_percent": 2.2, "magnetic_order": "antiferromagnetic", "vCPU_hours": 15, "longest_run": "Our DFT code, B3LYP single point (80 atoms, 2×2×2 k-mesh, spin-polarised): 5.3 min on 32 vCPUs (AMD EPYC)"}, {"method": "HSE06", "program": "our DFT code", "values": {"formation energy": -2.541}, "volume_above_measured_percent": -0.3, "magnetic_order": "antiferromagnetic", "vCPU_hours": 15, "longest_run": "Our DFT code, HSE06 single point (80 atoms, 2×2×2 k-mesh, spin-polarised): 4.7 min on 32 vCPUs (AMD EPYC)"}, {"method": "HSE06+D3", "program": "our DFT code", "caution": "Some of these results are doubtful; see the notes after them.", "values": {"formation energy": -2.603}, "volume_above_measured_percent": -2.5, "magnetic_order": "antiferromagnetic", "vCPU_hours": 14, "longest_run": "Our DFT code, HSE06+D3 single point (80 atoms, 2×2×2 k-mesh, spin-polarised): 4.6 min on 32 vCPUs (AMD EPYC)"}, {"method": "HSEsol", "program": "our DFT code", "values": {"formation energy": -2.606}, "volume_above_measured_percent": -2.7, "magnetic_order": "antiferromagnetic", "vCPU_hours": 35, "longest_run": "Our DFT code, HSEsol relaxation (80 atoms, 2×2×2 k-mesh, spin-polarised, 5 steps): 17 min on 32 vCPUs (AMD EPYC)"}, {"method": "PBE0", "program": "our DFT code", "values": {"formation energy": -2.554}, "volume_above_measured_percent": -0.3, "magnetic_order": "antiferromagnetic", "vCPU_hours": 17, "longest_run": "Our DFT code, PBE0 single point (80 atoms, 2×2×2 k-mesh, spin-polarised): 9.5 min on 32 vCPUs (AMD EPYC)"}, {"method": "r²SCAN0", "program": "our DFT code", "values": {"formation energy": -2.808}, "volume_above_measured_percent": -2.0, "magnetic_order": "antiferromagnetic, undecided", "vCPU_hours": 36, "longest_run": "Our DFT code, r²SCAN0 relaxation (80 atoms, 2×2×2 k-mesh, spin-polarised, 4 steps): 22 min on 32 vCPUs (Intel Xeon)", "notes_on_the_results": {"notes": ["Its formation energy is from hcp Co (space group P6_3/mmc, antiferromagnetic in the lowest state that our search found in r²SCAN0, unlike the real metal), fcc Al (space group Fm-3m), Si (space group Fd-3m) and O₂ molecules."]}}, {"method": "r²SCANh", "program": "our DFT code", "values": {"formation energy": -2.637}, "volume_above_measured_percent": -1.2, "magnetic_order": "antiferromagnetic", "vCPU_hours": 37, "longest_run": "Our DFT code, r²SCANh relaxation (80 atoms, 2×2×2 k-mesh, spin-polarised, 4 steps): 33 min on 32 vCPUs (AMD EPYC)"}]}, "without_a_value": [{"methods": ["SCAN in VASP"], "why": "Our set-up doesn't run it."}, {"methods": ["AM05 in VASP"], "why": "It ran, and gave no value of this that we count. Its report says: Elemental O couldn't be calculated in AM05, so there is no formation energy."}, {"methods": ["OFR2 in VASP"], "why": "Our set-up doesn't run it."}], "notes_on_the_results": {"notes_on_several_methods": [{"methods": ["PBE+D3", "revPBE+D3", "r²SCAN+D3", "HSE06+D3"], "note": "D3's coefficients change steeply with this crystal's size, which may have given it a false cell, energy, modulus or magnetic order."}]}}